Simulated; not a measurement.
{"formula": "Ag2MnSiSe4", "space_group": "I-42m", "property": "electric field gradients and quadrupole couplings", "method": {"name": "r²SCAN+rVV10", "program": "dft", "known_error": "In our tests on 74 crystals, none a known magnet or with a U, 83 quadrupole couplings lay typically 10% from the measured ones, but small ones can be far off, and in four salts with nearly degenerate d orbitals Fe's Mössbauer splittings were mostly 1.6 to 3 times too large."}, "notes": ["The gradients are for atoms at rest. Vzz is the tensor's principal value of largest size. A coupling is the size of eQVzz/h, for the isotope's tabulated quadrupole moment Q (Stone, IAEA, INDC(NDS)-0833, 2021).", "The gradients are those of the magnetic state, whose order, uneven filling of the orbitals or slight distortion can give a site a gradient or an asymmetry that the structure's symmetry forbids. Where it makes a site's atoms differ, the largest is given. An NQR line leaves out the hyperfine field of that order, which would split it.", "The remaining notes are on the crystal's structure and ground state.", "Without a U, the gap in r²SCAN+rVV10 of a compound with moments on an open d shell can be several times too narrow.", "r²SCAN+rVV10 can choose the wrong magnetic order, or give one to a crystal that really has none."], "structure": {"cell": {"a": 5.687, "c": 12.095}, "sites": [["Ag", "4d", 0, 0.5, 0.25], ["Mn", "2a", 0, 0, 0], ["Si", "2b", 0, 0, 0.5], ["Se", "8i", 0.2301, 0.2301, 0.3887]], "relaxed_in": "r²SCAN+rVV10", "starting_structure": "a calculated one from the Alexandria database"}, "values": {"sites": {"Ag": {"Vzz_1e21_V_per_m2": -4.97, "asymmetry": 0.01}, "Mn": {"Vzz_1e21_V_per_m2": 4.29, "asymmetry": 0.0, "Vzz_axis": "along c", "isotope": "55Mn", "quadrupole_coupling_size_MHz": 34.2, "highest_NQR_line_MHz": 10.3}, "Si": {"Vzz_1e21_V_per_m2": 0.23, "asymmetry": 0.08}, "Se": {"Vzz_1e21_V_per_m2": 25.4, "asymmetry": 0.26}}}, "ground_state": {"method": "r²SCAN+rVV10", "program": "dft", "energy_above_hull_meV_per_atom": 43, "magnetic_order": "antiferromagnetic"}, "notes_on_the_results": {"notes": ["By Löwdin's projections, Mn's d orbitals hold 5.35 electrons, and dxy + dx²−y² − (dxz + dyz)/2 − dz² is +0.08, with z along the axis of Vzz. These counts move charge from anions to cations, so they compare only between sites with like neighbours, and to about 0.03 electron. A positive imbalance makes Vzz more positive, but uneven p orbitals, which aren't counted, often outweigh it.", "The remaining notes are on the crystal's structure and ground state.", "Another structure of this formula, one from the Materials Project in space group Pmn2_1, lies 17 meV per atom below the crystal."]}, "run_times": {"this_property": ["r²SCAN+rVV10 single point with electric field gradients (16 atoms, 128 k-points, spin-polarised): 68 s on 16 vCPUs (AMD EPYC).", "r²SCAN+rVV10 single point (16 atoms, 128 k-points, spin-polarised): 66 s on 16 vCPUs (AMD EPYC).", "Together these used 36 vCPU-minutes."]}}